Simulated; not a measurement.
{"formula": "ZrAu6Al", "space_group": "C2/m", "property": "plasma frequency and Fermi velocity", "method": {"name": "r²SCAN", "program": "The DFT code and BoltzTraP2 26.3.1", "known_error": "In our tests on 28 metals, its plasma frequencies missed the measured ones by 13% in the median and were mostly too high, most of all in the magnets Fe and FeSn, at 1.7 and 2.6 times the measured."}, "notes": ["BoltzTraP2 interpolated the bands from 1101 irreducible k-points. The sums over the Fermi surface are at 300 K, without spin–orbit coupling. The plasma frequency is Drude's, unscreened. All electrons are taken to have one mean free path λ, which isn't calculated. Correlations that make electrons heavier are left out."], "values": {"plasma_frequency_eV": 4.01, "rms_fermi_velocity_1e5_m_per_s": 6.6, "resistivity_times_mean_free_path_1e-16_ohm_m2": 21.3, "lowest_plasma_frequency_eV": 3.2, "highest_plasma_frequency_eV": 4.72, "resistivity_times_mean_free_path_along_best_axis_1e-16_ohm_m2": 15.5, "resistivity_times_mean_free_path_along_worst_axis_1e-16_ohm_m2": 32.3}, "structure": {"cell": {"a": 9.092, "b": 4.325, "c": 7.906, "beta": 115.53}, "sites": [["Zr", "2a", 0, 0, 0], ["Au", "4i", 0.2333, 0, 0.3785], ["Au", "4i", 0.2519, 0, 0.8646], ["Au", "4i", 0.4878, 0, 0.2557], ["Al", "2c", 0, 0, 0.5]], "relaxed_in": "r²SCAN", "starting_structure": "a calculated one from the Alexandria database"}, "ground_state": {"method": "r²SCAN", "program": "dft", "energy_above_hull_meV_per_atom": 57, "magnetic_order": "none"}, "notes_on_the_results": {"notes": ["The plasma frequency is 4.72 eV along b, 3.96 at 15° from a and 3.20 at 15° from the normal to the ab plane, with a root mean square of 4.01. On their own k-mesh, these sums have 0.25 states per eV and atom at the Fermi level.", "The resistivity times λ is 15.5 × 10⁻¹⁶ Ω m² along b, 22.1 at 8° from a and 32.3 at 8° from the normal to the ab plane, with a harmonic mean of 21.3."]}, "run_times": {"this_property": ["r²SCAN single point with band energies, 5 runs (8 atoms, 375 k-points): from 12 s (bands at 148 k-points) to 19 s (bands at 1,101 k-points) on 16 vCPUs (AMD EPYC), summing to 71 s.", "BoltzTraP2, band interpolation and Boltzmann transport, 3 runs (8 atoms): from 6 s (4 bands, 148 irreducible k-points) to 11 s (5 bands, 1,101 irreducible k-points) on 4 vCPUs (AMD EPYC), summing to 25 s.", "Together these used 21 vCPU-minutes."]}}